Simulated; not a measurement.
{"formula": "C6H10EuN3O11P2", "space_group": "C2/c", "property": "altermagnetism and spin splitting", "method": {"name": "r²SCAN+rVV10", "program": "dft", "known_error": "Its classing of a given order agreed with a second analysis for all 137 antiferromagnets in our tests, so it is as sure as the calculated order and structure."}, "notes": ["The remaining notes are on the crystal's structure and ground state.", "r²SCAN puts Eu's filled 4f levels too high, which narrows the gap of a compound of divalent Eu or closes it, and its volume can be 5% too small. It also binds trivalent Eu too weakly, by about 0.6 eV for each Eu atom beyond its usual error, in our test against measurement.", "Beside the open 4f shell of trivalent Ce, Eu or Yb, the gap in r²SCAN+rVV10 usually opens at the 4f levels, and was 4 to 8 times too narrow in our tests on five oxides.", "r²SCAN+rVV10 can choose the wrong magnetic order, or give one to a crystal that really has none."], "caution": "The crystal's structure or ground state is in some doubt; see the notes after the results.", "structure": {"cell": {"a": 13.621, "b": 10.702, "c": 9.959, "beta": 108.31}, "sites": [["Eu", "4e", 0, 0.1346, 0.25], ["C", "8f", 0.1416, 0.2377, 0.9236], ["C", "8f", 0.1796, 0.2555, 0.697], ["C", "8f", 0.1815, 0.2365, 0.0815], ["P", "8f", 0.1549, 0.0999, 0.6197], ["O", "4e", 0, 0.5371, 0.25], ["O", "8f", 0.0649, 0.3609, 0.3462], ["O", "8f", 0.0772, 0.0354, 0.6741], ["O", "8f", 0.1166, 0.2244, 0.1447], ["O", "8f", 0.1294, 0.1144, 0.4618], ["O", "8f", 0.2386, 0.4723, 0.3188], ["N", "4e", 0, 0.4223, 0.25], ["N", "8f", 0.2182, 0.2507, 0.8511], ["H", "8f", 0.0871, 0.3157, 0.8932], ["H", "8f", 0.0976, 0.1513, 0.89], ["H", "8f", 0.1084, 0.3103, 0.6644], ["H", "8f", 0.1822, 0.4353, 0.3476], ["H", "8f", 0.2364, 0.3027, 0.6583]], "relaxed_in": "r²SCAN+rVV10", "starting_structure": "a measured one from the Crystallography Open Database"}, "values": {"is_altermagnet": false, "largest_spin_moment_within_a_sphere_μB": 5.93}, "ground_state": {"method": "r²SCAN+rVV10", "program": "dft", "energy_above_hull_meV_per_atom": 301, "magnetic_order": "antiferromagnetic"}, "notes_on_the_results": {"notes": ["In the calculated order, spins are opposed in half of the Eu–Eu pairs at 5.75 Å and in none at 7.48 Å. The real crystal's pattern can be another.", "It isn't an altermagnet, since a translation takes one spin's atoms to the other's, which makes the two spins' bands the same at every k-point. None of the orders that were searched is one.", "The remaining notes are on the crystal's structure and ground state.", "Its Eu has a moment of about 6 μB, which marks it as trivalent, or nearly so. The real trivalent ion has no moment in its ground state, since its orbital moment, which is left out here, cancels its spin. r²SCAN+rVV10 also puts its one empty majority-spin 4f level at or just above the Fermi level, which closes any real gap or makes it far too narrow.", "In its magnetic order, a distortion strains the crystal by up to 0.6% and shifts atoms by up to 0.05 Å, which is averaged out in the structure that is given."]}}